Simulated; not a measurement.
{"formula": "NiPd2As2", "space_group": "Ibam", "property": "electric field gradients and quadrupole couplings", "method": {"name": "r²SCAN", "program": "our DFT code", "known_error": "In our tests on 74 crystals, 83 quadrupole couplings of various elements lay typically 10% from the measured ones, and within 25% four times in five, though small ones can be far off."}, "notes": ["The gradients are for atoms at rest. Vzz is the tensor's principal value of largest size. A coupling is the size of eQVzz/h, for the isotope's tabulated quadrupole moment Q (Stone, IAEA, INDC(NDS)-0833, 2021).", "The gradient at Ni is less sure than the known error says. In our repeats of gradients over 0.3 × 10²¹ V/m² that passed our other checks, our DFT code's and VASP's sizes differed by over a quarter at 17 of 48 sites of Ni and 12 of 44 of Ir, against 4% of all others."], "caution": "Some of these results are doubtful; see the notes after them.", "values": {"sites": {"Ni": {"Vzz_1e21_V_per_m2": -3.69, "asymmetry": 0.52, "isotope": "61Ni", "quadrupole_coupling_size_MHz": 14.5, "highest_NQR_line_MHz": 7.55}, "Pd": {"Vzz_1e21_V_per_m2": null}, "As": {"Vzz_1e21_V_per_m2": -3.96, "asymmetry": 0.4, "Vzz_axis": "at 33° to its shortest bond (to Ni)", "isotope": "75As", "quadrupole_coupling_size_MHz": 29.8, "highest_NQR_line_MHz": 15.3}}}, "structure": {"cell": {"a": 6.042, "b": 10.403, "c": 4.884}, "sites": [["Ni", "4a", 0, 0, 0.25], ["Pd", "8j", 0.1343, 0.3879, 0], ["As", "8j", 0.2231, 0.1432, 0]], "relaxed_in": "r²SCAN", "starting_structure": "a guess, made by putting other elements into another crystal's structure, and relaxing or resizing it with learned potentials"}, "ground_state": {"method": "r²SCAN", "program": "our DFT code", "energy_above_hull_meV_per_atom": 0, "magnetic_order": "none"}, "notes_on_the_results": {"notes": ["In 10²¹ V/m², Vzz comes out as +3.46 (asymmetry 0.67) at Pd. That isn't given as a value, since it's what is left of large parts that cancel, on which our codes have disagreed.", "By Löwdin's projections, As's p orbital along the axis of Vzz holds 1.20 electrons, and the two across it 1.16 each on average. These counts move charge from anions to cations, so they compare only between sites with like neighbours, and to about 0.03 electron. In our tests an imbalance of under 0.2 electron followed the gradient poorly.", "At Ni, a coarser mesh of k-points may change the gradient by up to a quarter, or by 0.04 × 10²¹ V/m² where it is small."]}, "run_times": {"this_property": ["Our DFT code, r²SCAN single point with electric field gradients, 2 runs (10 atoms): 17 s (1,176 k-points) and 32 s (2,560 k-points) on 16 vCPUs (AMD EPYC).", "Our DFT code, r²SCAN single point (10 atoms, 600 k-points): 55 s on 4 vCPUs (AMD EPYC).", "Together these used 17 vCPU-minutes."]}}